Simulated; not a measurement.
{"formula": "Sr2YCu2GaO7", "space_group": "Ima2", "property": "band gap and magnetic moments under pressure", "method": {"name": "r²SCAN, from cells of slightly less and more volume with the shape and atoms relaxed, at 0 K", "program": "dft", "known_error": "In our tests of r²SCAN on nine mostly stiff crystals without moments, the gap's dE/d ln V was on average 1.0 eV from the measured one and its dE/dP 7 meV per GPa, though a soft crystal's error per GPa can be many times that, and those tests say nothing of a magnet's slopes."}, "notes": ["The remaining notes are on the crystal's structure and ground state.", "r²SCAN can choose the wrong magnetic order, or give one to a crystal that really has none."], "caution": "Some of these results are doubtful; see the notes after them.", "structure": {"cell": {"a": 22.901, "b": 5.462, "c": 5.369}, "sites": [["Sr", "8c", 0.1508, 0.0151, 0], ["Y", "4a", 0, 0, 0.0025], ["Cu", "8c", 0.0713, 0.5007, 0.0029], ["Ga", "4b", 0.25, 0.5699, 0.96], ["O", "4b", 0.25, 0.617, 0.6096], ["O", "8c", 0.062, 0.2466, 0.2497], ["O", "8c", 0.0644, 0.7474, 0.2556], ["O", "8c", 0.176, 0.0416, 0.5241]], "relaxed_in": "r²SCAN", "starting_structure": "a calculated one from the Materials Project"}, "values": {"gap_slope_with_pressure_meV_per_GPa": 0.9, "gap_slope_with_log_volume_eV": -0.11, "least_direct_gap_slope_with_log_volume_eV": -0.4, "log_moment_slope_with_log_volume": 0.22, "hydrostatic_bulk_modulus_GPa": 124}, "ground_state": {"method": "r²SCAN", "program": "dft", "energy_above_hull_meV_per_atom": 0, "band_gap_eV": 0.47, "magnetic_order": "antiferromagnetic"}, "notes_on_the_results": {"notes": ["With 2% less and more volume (steps of 0.02 in ln V), and the shape and atoms relaxed, in the same magnetic order, the pressure changes by +2.63 and −2.33 GPa, which is a bulk modulus of 124 GPa. Each 1% of volume changes a by 0.46%, b by 0.28% and c by 0.25%.", "The r²SCAN gap changes by +4 meV when squeezed and by 0 meV when stretched, so dE/d ln V is −0.11 eV and dE/dP is 0.9 meV per GPa. The two sides differ, so that slope is rough.", "The least direct gap changes by +8 meV when squeezed and by −8 meV when stretched, so its dE/d ln V is −0.40 eV and its dE/dP is 3.2 meV per GPa.", "The integral of the spin density's size, which is 0.11 μB per atom, changes by −0.43% when squeezed and by +0.44% when stretched, so d ln m/d ln V is 0.22.", "A slope of under 1 eV in the volume is within the method's error, so even its sign is unsure.", "The remaining notes are on the crystal's structure and ground state.", "Without a U, the gap in r²SCAN of a compound with moments on an open d shell can be several times too narrow."]}, "run_times": {"this_property": ["r²SCAN relaxation in a fixed cell, 6 runs (26 atoms, 147 k-points, spin-polarised): from 2.0 min (3 steps) to 4.4 min (5 steps) on 16 vCPUs (AMD EPYC), summing to 19 min.", "r²SCAN single point with band energies, 3 runs (26 atoms, 147 k-points, bands at 44 k-points, spin-polarised): 76 to 82 s each on 16 vCPUs (AMD EPYC), summing to 4.0 min.", "Together these used 6.2 vCPU-hours."]}}